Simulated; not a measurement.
{"formula": "C2H10N2O6P2Zn2", "space_group": "P2_1/c", "property": "effective masses", "method": {"name": "r²SCAN+rVV10 without spin–orbit coupling or phonons, as the bare bands' conductivity masses, averaged over each edge's carriers at 300 K", "program": "The DFT code and BoltzTraP2 26.3.1", "known_error": "We have no test on bands as narrow as its holes', whose masses depend strongly on the functional, and whose real carriers often hop as small polarons, while in our tests the electrons' masses of 12 semiconductors were 8% off HSE06's."}, "notes": ["A carrier's mass is the harmonic mean over directions.", "The distance to the next band is the least at one k-point, among the states within 0.1 eV of the edge.", "Coordinates of k are in the reciprocal axes of the conventional cell.", "The remaining notes are on the crystal's structure and ground state.", "The gap in r²SCAN+rVV10 is typically 20 to 30% too narrow, by our tests."], "values": {"electron_mass_mₑ": 1.6, "electron_masses_by_direction_mₑ": {"at 23° from the normal to the bc plane": 1.1, "along b": 1.7, "along [10−1]": 2.2}, "electron_density_of_states_mass_mₑ": 2.4, "effective_density_of_conduction_states_at_300_K_per_cm3": 9.5e+19, "conduction_bottom_at": "near k = (0.24, 0, −0.33)", "distance_to_the_next_conduction_band_eV": 0.2, "hole_mass_mₑ": 4.4, "hole_masses_by_direction_mₑ": {"at 16° from the normal to the bc plane": 2.8, "along b": 5.8, "at 16° from c": 6.7}, "hole_density_of_states_mass_mₑ": 4.3, "effective_density_of_valence_states_at_300_K_per_cm3": 2.2e+20, "valence_top_at": "Γ", "distance_to_the_next_valence_band_eV": 0.0}, "structure": {"cell": {"a": 5.862, "b": 10.889, "c": 8.49, "beta": 118.88}, "sites": [["N", "4e", 0.1849, 0.1095, 0.4292], ["H", "4e", 0.0888, 0.1873, 0.4328], ["H", "4e", 0.1505, -0.0002, 0.7054], ["H", "4e", 0.141, 0.5818, 0.9278], ["H", "4e", 0.3524, 0.1076, 0.5506], ["H", "4e", 0.3836, 0.6423, 0.463], ["Zn", "4e", 0.276, 0.1203, 0.2317], ["C", "4e", 0.0305, 0.0005, 0.4224], ["P", "4e", 0.3071, 0.6541, 0.5958], ["O", "4e", 0.0101, 0.6658, 0.4998], ["O", "4e", 0.4042, 0.5404, 0.7151], ["O", "4e", 0.433, 0.7304, 0.2047]], "relaxed_in": "r²SCAN+rVV10", "starting_structure": "a measured one from the Crystallography Open Database"}, "ground_state": {"method": "r²SCAN+rVV10", "program": "dft", "energy_above_hull_meV_per_atom": 76, "magnetic_order": "none"}, "run_times": {"this_property": ["r²SCAN+rVV10 single point with band energies, 7 runs (48 atoms, 24 k-points): from 8 s (bands at 1 k-point) to 45 s (bands at 320 k-points) on 16 vCPUs (AMD EPYC), summing to 3.4 min.", "BoltzTraP2, band interpolation and Boltzmann transport (48 atoms, 7 bands, 577 irreducible k-points): 17 s on 4 vCPUs (Intel Xeon).", "Together these used 56 vCPU-minutes."]}}